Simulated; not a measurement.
{"case": "Na as an interstitial at the interface of GaAs on Ge(001)", "method": "The results below are calculated by density functional theory, and not measured. Each follows the name of its functional. The learned potential PET-MAD relaxed 104 starting structures. From its lowest, the roomiest holes and displacements of the best, r²SCAN in our DFT code (PAW, 500 eV, Gaussian smearing of 0.1 eV) relaxed 30 to 0.02 eV/Å on a shifted 3×3 k-mesh, and gave the listed sites' values on 7×7. The cell keeps the clean superlattice's size. HSE06, also in our DFT code, ran on the whole cell at r²SCAN's structures. Its value is its difference from r²SCAN on 2×2, added to r²SCAN's. Taking that on 2×2 with another shift instead moves the energies and shifts that are given by up to 0.02 eV. Band edges are the bulk crystal's in the same functional, placed in the cell by the potential at its atoms. For the lower density, only each region's lowest site, and any undistorted rival of a distorted one, were relaxed again by r²SCAN in a wider cell, with spin where they had it and values on 4×4. The meshes leave a change of under about 0.03 eV between the densities unresolved. A site has spin only where a moment is given. Nothing has spin–orbit coupling.", "check_against_measurements": "Eight partition energies, of B, P and As between Si or Ge and SiGe and of Be and Zn at junctions on GaAs and InP, were compared with values worked out from measured concentrations, after scaling to the measured alloy where that differed. r²SCAN had the preferred side right in all eight and missed them by 0.05 eV (root mean square), and HSE06 by 0.07 eV, against 0.12 eV for guessing no preference. Arsenic was tested only against Ge, and the values on Si are means over two ordered alloys, of which that with 25% Ge gave P no preference. No measurement tested the segregation energies to the interface itself, the shifts, the offsets, any interstitial, any other dopant or host, or any other sort of junction.", "numerical_checks": "In 13 cases at such junctions, r²SCAN single points in VASP came within 0.02 eV of our DFT code's for one segregation energy each and any shift, and a finer k-mesh moved those by up to 0.02 eV. A longer search found no lower site for that energy. In eight more, with Li, Na, Cu, Br, Tl, Pb, Sc and Cd, r²SCAN in VASP came within 0.03 eV.", "limits": "This is one ordered interface at 0 K, with one dopant atom in each cell. It has no steps, dislocations, vacancies, clusters or second phases, which can dominate a real sample, and nothing tests whether so much of the dopant would dissolve.", "interface": "Calculated figures here are r²SCAN's, unless another method is named. The cell is a coherent (001) superlattice of 28 Å of Ge and 28 Å of GaAs, in the diamond and zinc-blende structures, at r²SCAN's lattice constant of Ge (a = 5.676 Å). The GaAs is stretched by 0.2% in the plane. Each interface has one plane of Ge and Ga in a chequered pattern, between a plane of Ge and one of As, which keeps it neutral. In r²SCAN the clean cell has a gap of only 0.23 eV on a k-mesh through Γ, so a small shift of the bands can move charge between the layers. The atoms and the period were relaxed in r²SCAN from the ideal lattice's sites. No other arrangement was tried, and there are no dislocations.", "definitions": "The segregation energy is that of the cell with Na on the lowest site found at the interface, less that with it on the lowest found in one side's interior, both as an interstitial. It is negative where the dopant prefers the interface, which reaches from about 3.5 Å under the boundary to 3.6 Å over it. The boundary is the height at which Ge, below, meets GaAs. The energies in sites count from that lowest site at the interface. Every cell is neutral and has one dopant, so in an interior too the dopants form a sheet. Its carriers can pass to the other side, 1 to 2 nm away, so that reference isn't a bulk crystal's at a set Fermi level. The shift is the rise that the dopant gives to the bands of GaAs against those of Ge, from the electrostatic potential at each side's deep atoms, followed along its slope to the boundary. Only one of the cell's two interfaces is doped. An offset is the edge of GaAs less that of Ge. Na was also tried in place of Ge, with DFT only where the potential put that near the lowest. Sites that replace different atoms are compared at the chemical potentials that the crystals Ge and GaAs set. It wasn't tried in place of Ga or As, where it may lie lower.", "dopant_density_in_1e14_per_cm2": 1.55, "segregation_energy_eV": {"from the interior of Ge": {"r2SCAN": -0.09, "HSE06": -0.06}, "from the interior of GaAs": {"r2SCAN": -0.19, "HSE06": -0.18}}, "band_offset_shift_eV": {"r2SCAN": null, "HSE06": null}, "lowest_site_at_the_interface": {"relaxed_in": "r2SCAN", "place": "the interface", "sort": "as an interstitial", "height_over_the_boundary_A": 1.4, "neighbours": "2 Ge at 2.64 to 2.92 Å, 3 Ga at 2.66 Å and 5 As at 2.88 to 2.89 Å"}, "partition_energy_eV": {"inside GaAs less inside Ge": {"r2SCAN": 0.1, "HSE06": 0.12}}, "band_offsets_eV": {"r2SCAN": {"clean": {"valence": -0.75, "conduction": -0.16}}, "HSE06": {"clean": {"valence": -0.8, "conduction": -0.23}}}, "at_a_lower_density_in_r2SCAN": {"dopant_density_in_1e14_per_cm2": 0.78, "segregation_energy_eV": {"from the interior of Ge": -0.06, "from the interior of GaAs": -0.16}, "band_offset_shift_eV": null, "neighbours_at_the_interface": "3 Ga at 2.65 Å, 2 Ge at 2.66 to 2.91 Å and 5 As at 2.86 to 2.88 Å"}, "sites": [{"relaxed_in": "r2SCAN", "place": "the interior of Ge", "sort": "as an interstitial", "height_over_the_boundary_A": -14.1, "neighbours": "10 Ge at 2.61 to 2.92 Å", "counts_as_the_interface": false, "energy_eV": {"r2SCAN": 0.09, "HSE06": 0.06}}, {"relaxed_in": "r2SCAN", "place": "the interior of Ge", "sort": "as an interstitial", "height_over_the_boundary_A": -12.7, "neighbours": "10 Ge at 2.61 to 2.92 Å", "counts_as_the_interface": false, "energy_eV": {"r2SCAN": 0.09}}, {"relaxed_in": "r2SCAN", "place": "the interface", "sort": "as an interstitial", "height_over_the_boundary_A": -2.8, "neighbours": "10 Ge at 2.60 to 2.91 Å", "counts_as_the_interface": true, "energy_eV": {"r2SCAN": 0.01, "HSE06": -0.03}, "band_offset_shift_eV": {"r2SCAN": null, "HSE06": null}}, {"relaxed_in": "r2SCAN", "place": "the interface", "sort": "as an interstitial", "height_over_the_boundary_A": -1.3, "neighbours": "8 Ge at 2.60 to 2.94 Å, 1 Ga at 2.60 Å and 1 As at 2.86 Å", "counts_as_the_interface": true, "energy_eV": {"r2SCAN": 0.08}, "band_offset_shift_eV": {"r2SCAN": null}}, {"relaxed_in": "r2SCAN", "place": "the interface", "sort": "as an interstitial", "height_over_the_boundary_A": 0.0, "neighbours": "2 As at 2.60 Å, 5 Ge at 2.61 to 2.91 Å and 3 Ga at 2.91 to 2.96 Å", "counts_as_the_interface": true, "energy_eV": {"r2SCAN": 0.08}, "band_offset_shift_eV": {"r2SCAN": null}}, {"relaxed_in": "r2SCAN", "place": "the interface", "sort": "as an interstitial", "height_over_the_boundary_A": 1.4, "neighbours": "2 Ge at 2.64 to 2.92 Å, 3 Ga at 2.66 Å and 5 As at 2.88 to 2.89 Å", "counts_as_the_interface": true, "energy_eV": {"r2SCAN": 0.0, "HSE06": 0.0}, "band_offset_shift_eV": {"r2SCAN": null, "HSE06": null}}, {"relaxed_in": "r2SCAN", "place": "the interior of GaAs", "sort": "as an interstitial", "height_over_the_boundary_A": 12.8, "neighbours": "4 Ga at 2.65 Å and 6 As at 2.86 to 2.88 Å", "counts_as_the_interface": false, "energy_eV": {"r2SCAN": 0.19, "HSE06": 0.18}}, {"relaxed_in": "r2SCAN", "place": "the interior of GaAs", "sort": "as an interstitial", "height_over_the_boundary_A": 14.2, "neighbours": "4 As at 2.58 to 2.59 Å and 6 Ga at 2.91 to 2.94 Å", "counts_as_the_interface": false, "energy_eV": {"r2SCAN": 0.32}}], "change_in_an_electrons_potential_energy": {"about": "In r²SCAN, with the dopant on that lowest site: the median over the other atoms in slices of 4 Å, against the deep atoms of Ge.", "height_over_the_boundary_A": [-25, -22, -18, -14, -10, -6, -2, 2, 6, 10, 14, 18, 22, 26, 28], "eV": [0.03, 0.03, 0.02, 0.0, -0.03, -0.09, -0.18, -0.23, -0.21, -0.13, -0.07, -0.03, -0.01, 0.01, 0.03]}, "why_null": ["For r²SCAN's shift, HSE06's shift, the lower density's shift and a shift in sites: the doped cell has a partly filled band or bent bands, so that the shift depends on where it's read."], "structures": {"about": "Cartesian positions in Å, both relaxed in r²SCAN. The doped one has the lowest site at the interface, and began from PET-MAD's relaxed structure. Atoms count from 1.", "cell": [[8.0271, 0.0, 0.0], [0.0, 8.0271, 0.0], [0.0, 0.0, 56.6825]], "boundary_z": 27.61, "clean": ["Ge 1.981 0.001 0.694", "Ge 5.995 4.014 0.694", "Ge 6.045 0.001 0.694", "Ge 2.031 4.014 0.694", "Ge 2.006 2.007 2.114", "Ge 6.020 6.021 2.114", "Ge 2.006 6.021 2.114", "Ge 6.020 2.007 2.114", "Ge 4.013 2.020 3.535", "Ge -0.001 6.034 3.535", "Ge 4.013 6.009 3.535", "Ge -0.001 1.995 3.535", "Ge -0.001 0.001 4.963", "Ge 4.013 4.015 4.963", "Ge 4.013 0.001 4.942", "Ge -0.001 4.015 4.942", "Ge 2.011 0.001 6.373", "Ge 6.024 4.015 6.373", "Ge 6.015 0.001 6.373", "Ge 2.001 4.015 6.373", "Ge 2.006 2.008 7.792", "Ge 6.020 6.022 7.792", "Ge 2.006 6.022 7.792", "Ge 6.020 2.008 7.792", "Ge 4.013 2.010 9.212", "Ge -0.001 6.024 9.212", "Ge 4.013 6.020 9.212", "Ge -0.001 2.007 9.212", "Ge -0.001 0.002 10.633", "Ge 4.013 4.015 10.633", "Ge 4.013 0.002 10.630", "Ge -0.001 4.015 10.630", "Ge 2.006 0.002 12.051", "Ge 6.020 4.015 12.051", "Ge 6.019 0.002 12.051", "Ge 2.005 4.015 12.052", "Ge 2.006 2.009 13.471", "Ge 6.019 6.022 13.471", "Ge 2.006 6.022 13.471", "Ge 6.019 2.009 13.471", "Ge 4.013 2.008 14.891", "Ge -0.001 6.021 14.891", "Ge 4.013 6.023 14.891", "Ge -0.001 2.009 14.891", "Ge -0.001 0.002 16.309", "Ge 4.013 4.015 16.309", "Ge 4.013 0.002 16.312", "Ge -0.001 4.015 16.312", "Ge 2.004 0.002 17.730", "Ge 6.017 4.015 17.730", "Ge 6.021 0.002 17.730", "Ge 2.008 4.015 17.730", "Ge 2.006 2.008 19.150", "Ge 6.019 6.022 19.150", "Ge 2.006 6.022 19.150", "Ge 6.019 2.008 19.150", "Ge 4.013 2.003 20.569", "Ge -0.001 6.017 20.569", "Ge 4.013 6.026 20.569", "Ge -0.001 2.013 20.569", "Ge -0.001 0.001 21.979", "Ge 4.013 4.015 21.979", "Ge 4.012 0.001 22.000", "Ge -0.001 4.015 22.000", "Ge 1.993 0.001 23.407", "Ge 6.007 4.014 23.407", "Ge 6.032 0.001 23.407", "Ge 2.018 4.014 23.407", "Ge 2.006 2.007 24.828", "Ge 6.019 6.021 24.828", "Ge 2.006 6.021 24.828", "Ge 6.019 2.007 24.828", "Ge 4.012 2.032 26.247", "Ge -0.001 6.046 26.247", "Ge 4.012 5.996 26.247", "Ge -0.001 1.982 26.247", "Ga -0.001 0.000 27.627", "Ga 4.013 4.014 27.627", "Ge 4.013 0.000 27.606", "Ge -0.001 4.014 27.606", "As 2.015 0.000 29.082", "As 6.029 4.013 29.082", "As 6.010 0.000 29.082", "As 1.997 4.013 29.082", "Ga 2.006 2.007 30.497", "Ga 6.020 6.020 30.497", "Ga 2.006 6.020 30.497", "Ga 6.019 2.006 30.497", "As 4.013 2.020 31.912", "As -0.001 6.034 31.912", "As 4.013 6.005 31.911", "As -0.001 1.992 31.912", "Ga -0.001 -0.001 33.339", "Ga 4.013 4.013 33.339", "Ga 4.013 -0.001 33.315", "Ga -0.001 4.013 33.315", "As 2.012 -0.001 34.741", "As 6.025 4.013 34.741", "As 6.014 -0.001 34.741", "As 2.001 4.013 34.741", "Ga 2.006 2.006 36.155", "Ga 6.020 6.019 36.155", "Ga 2.006 6.019 36.155", "Ga 6.020 2.006 36.155", "As 4.013 2.007 37.570", "As -0.001 6.021 37.570", "As 4.013 6.017 37.570", "As -0.001 2.004 37.570", "Ga 0.000 -0.001 38.985", "Ga 4.013 4.012 38.985", "Ga 4.013 -0.001 38.982", "Ga 0.000 4.012 38.982", "As 2.007 -0.001 40.398", "As 6.020 4.012 40.398", "As 6.019 -0.001 40.398", "As 2.006 4.012 40.398", "Ga 2.007 2.005 41.812", "Ga 6.020 6.019 41.812", "Ga 2.007 6.019 41.812", "Ga 6.020 2.005 41.812", "As 4.013 2.005 43.226", "As 0.000 6.018 43.226", "As 4.013 6.019 43.226", "As 0.000 2.006 43.226", "Ga 0.000 -0.001 44.639", "Ga 4.013 4.012 44.639", "Ga 4.013 -0.002 44.641", "Ga 0.000 4.012 44.641", "As 2.005 -0.001 46.054", "As 6.019 4.012 46.054", "As 6.022 -0.001 46.054", "As 2.008 4.012 46.054", "Ga 2.007 2.005 47.468", "Ga 6.020 6.019 47.468", "Ga 2.007 6.019 47.468", "Ga 6.020 2.005 47.468", "As 4.013 2.000 48.882", "As 0.000 6.014 48.882", "As 4.013 6.025 48.882", "As 0.000 2.011 48.882", "Ga 0.000 -0.001 50.284", "Ga 4.013 4.013 50.284", "Ga 4.013 -0.001 50.309", "Ga 0.000 4.013 50.309", "As 1.992 -0.001 51.712", "As 6.006 4.013 51.712", "As 6.034 -0.001 51.712", "As 2.021 4.013 51.712", "Ga 2.006 2.006 53.127", "Ga 6.020 6.020 53.127", "Ga 2.006 6.020 53.127", "Ga 6.020 2.006 53.127", "As 4.013 1.998 54.542", "As 0.000 6.011 54.542", "As 4.013 6.029 54.542", "As 0.000 2.016 54.542", "Ga 0.000 0.000 55.997", "Ga 4.013 4.014 55.997", "Ge 4.013 0.000 56.018", "Ge 0.000 4.014 56.018"], "doped": ["Ge 1.981 -0.001 0.694", "Ge 5.994 4.013 0.694", "Ge 6.044 -0.001 0.694", "Ge 2.031 4.013 0.694", "Ge 2.005 2.006 2.108", "Ge 6.019 6.020 2.108", "Ge 2.005 6.020 2.108", "Ge 6.019 2.006 2.108", "Ge 4.012 2.019 3.524", "Ge -0.002 6.032 3.523", "Ge 4.012 6.008 3.524", "Ge -0.002 1.994 3.523", "Ge -0.002 0.000 4.947", "Ge 4.011 4.013 4.947", "Ge 4.011 0.000 4.926", "Ge -0.002 4.014 4.925", "Ge 2.009 0.000 6.351", "Ge 6.023 4.014 6.351", "Ge 6.013 0.000 6.351", "Ge 1.999 4.014 6.351", "Ge 2.003 2.007 7.765", "Ge 6.018 6.021 7.766", "Ge 2.004 6.020 7.766", "Ge 6.018 2.008 7.765", "Ge 4.011 2.011 9.179", "Ge -0.003 6.023 9.181", "Ge 4.011 6.019 9.180", "Ge -0.003 2.006 9.181", "Ge -0.003 0.002 10.597", "Ge 4.010 4.015 10.596", "Ge 4.010 0.002 10.590", "Ge -0.003 4.015 10.595", "Ge 2.006 0.003 12.008", "Ge 6.016 4.016 12.010", "Ge 6.015 0.003 12.008", "Ge 2.004 4.016 12.010", "Ge 2.005 2.009 13.425", "Ge 6.014 6.025 13.422", "Ge 2.005 6.025 13.422", "Ge 6.015 2.009 13.425", "Ge 4.010 2.010 14.843", "Ge -0.004 6.028 14.832", "Ge 4.010 6.025 14.841", "Ge -0.004 2.010 14.836", "Ge -0.004 0.003 16.251", "Ge 4.010 4.019 16.256", "Ge 4.010 0.004 16.261", "Ge -0.004 4.022 16.243", "Ge 1.997 0.005 17.671", "Ge 6.023 4.023 17.663", "Ge 6.022 0.005 17.672", "Ge 1.997 4.023 17.662", "Ge 1.993 2.019 19.077", "Ge 6.022 6.024 19.088", "Ge 1.998 6.024 19.087", "Ge 6.026 2.018 19.078", "Ge 4.010 2.021 20.468", "Ge -0.003 6.023 20.515", "Ge 4.010 6.030 20.492", "Ge -0.003 2.017 20.511", "Ge -0.003 0.008 21.927", "Ge 4.010 4.015 21.894", "Ge 4.010 0.024 21.885", "Ge -0.003 4.019 21.944", "Ge 2.018 0.024 23.320", "Ge 5.992 4.009 23.336", "Ge 6.003 0.024 23.318", "Ge 2.029 4.009 23.337", "Ge 2.019 2.008 24.773", "Ge 5.962 6.040 24.720", "Ge 2.059 6.039 24.722", "Ge 6.003 2.008 24.772", "Ge 4.012 2.041 26.222", "Ge -0.004 6.059 26.025", "Ge 4.011 5.988 26.224", "Ge -0.003 2.029 26.162", "Ga -0.002 -0.076 27.463", "Ga 4.013 4.010 27.629", "Ge 4.012 0.001 27.581", "Ge -0.001 4.153 27.514", "As 2.034 -0.018 29.088", "As 5.951 4.021 29.128", "As 5.992 -0.018 29.087", "As 2.076 4.021 29.130", "Ga 2.169 2.003 30.627", "Ga 5.999 6.014 30.541", "Ga 2.030 6.014 30.541", "Ga 5.861 2.003 30.626", "As 4.015 1.983 32.145", "As 0.001 6.029 31.937", "As 4.015 6.020 31.983", "As 0.001 1.987 31.961", "Ga 0.002 -0.019 33.388", "Ga 4.015 4.063 33.452", "Ga 4.017 -0.073 33.487", "Ga 0.001 4.018 33.362", "As 1.982 -0.019 34.839", "As 6.043 4.014 34.818", "As 6.049 -0.019 34.840", "As 1.987 4.014 34.817", "Ga 2.000 2.003 36.230", "Ga 6.042 6.007 36.251", "Ga 1.989 6.007 36.250", "Ga 6.031 2.003 36.231", "As 4.015 2.002 37.630", "As 0.002 6.007 37.674", "As 4.016 6.011 37.635", "As 0.002 2.004 37.649", "Ga 0.002 -0.002 39.063", "Ga 4.016 4.006 39.050", "Ga 4.015 -0.006 39.045", "Ga 0.002 4.000 39.074", "As 2.013 -0.004 40.462", "As 6.016 4.005 40.467", "As 6.018 -0.004 40.462", "As 2.015 4.005 40.468", "Ga 2.013 2.000 41.877", "Ga 6.019 6.016 41.872", "Ga 2.011 6.016 41.872", "Ga 6.018 2.000 41.877", "As 4.015 2.000 43.288", "As 0.002 6.016 43.277", "As 4.015 6.017 43.283", "As 0.002 2.002 43.279", "Ga 0.002 -0.005 44.688", "Ga 4.015 4.010 44.691", "Ga 4.015 -0.006 44.697", "Ga 0.002 4.010 44.690", "As 2.005 -0.004 46.099", "As 6.021 4.011 46.098", "As 6.025 -0.004 46.099", "As 2.009 4.011 46.098", "Ga 2.007 2.004 47.508", "Ga 6.022 6.017 47.509", "Ga 2.007 6.017 47.509", "Ga 6.022 2.004 47.508", "As 4.015 1.999 48.915", "As 0.001 6.012 48.917", "As 4.015 6.023 48.915", "As 0.001 2.010 48.916", "Ga 0.001 -0.002 50.313", "Ga 4.014 4.011 50.312", "Ga 4.014 -0.002 50.337", "Ga 0.001 4.011 50.339", "As 1.993 -0.001 51.734", "As 6.006 4.012 51.734", "As 6.035 -0.001 51.734", "As 2.022 4.012 51.734", "Ga 2.007 2.005 53.143", "Ga 6.020 6.019 53.143", "Ga 2.007 6.019 53.143", "Ga 6.020 2.005 53.144", "As 4.013 1.996 54.552", "As 0.000 6.010 54.552", "As 4.013 6.029 54.552", "As 0.000 2.015 54.552", "Ga -0.001 -0.001 56.002", "Ga 4.013 4.013 56.002", "Ge 4.013 -0.001 56.023", "Ge -0.001 4.013 56.023", "Na 0.001 2.029 29.081"]}, "run_times": ["r²SCAN relaxation in our DFT code, 25 runs (160 to 161 atoms): 299 to 692 s each on 16 vCPUs (AMD EPYC, Intel Xeon).", "search of the dopant's sites with the learned potential PET-MAD (160 atoms): 267 s on 16 vCPUs (AMD EPYC).", "r²SCAN single point in our DFT code, 11 runs (2 to 161 atoms): 6 to 191 s each on 16 vCPUs (AMD EPYC).", "r²SCAN relaxation in our DFT code, 10 runs (161 to 321 atoms): 428 to 810 s each on 32 vCPUs (AMD EPYC).", "r²SCAN single point in our DFT code, 15 runs (160 to 161 atoms): 265 to 667 s each on 32 vCPUs (AMD EPYC, Intel Xeon).", "HSE06 single point in our DFT code, 10 runs (160 to 161 atoms): 139 to 227 s each on 32 vCPUs (AMD EPYC, Intel Xeon).", "r²SCAN single point in our DFT code, 4 runs (320 to 321 atoms): 710 to 1,162 s each on 60 vCPUs (Intel Xeon).", "r²SCAN band edges of a bulk crystal in our DFT code, 4 runs (2 atoms): 4 to 8 s each on 16 vCPUs (AMD EPYC).", "HSE06 band edges of a bulk crystal in our DFT code, 2 runs (2 atoms): 6 to 7 s each on 16 vCPUs (AMD EPYC)."]}